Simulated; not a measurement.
{"formula": "VS2", "space_group": "P-3m1", "property": "electron–phonon coupling and superconductivity", "method": {"name": "An attempt at harmonic phonons and their coupling to the electrons by linear response in r²SCAN, without spin–orbit coupling", "program": "dft", "known_error": "In our tests, several metals that have been made had an imaginary phonon in PBEsol, and of the 48 that didn't, three had one in r²SCAN."}, "notes": ["The run wasn't on the structure given, but on the one to which it relaxes again in r²SCAN without dispersion forces or moments.", "The remaining notes are on the crystal's structure and ground state.", "A real form can lie above another if it is made at high pressure or temperature. DFT can also misrank two forms, as r²SCAN puts rutile above anatase, and hcp Co above bcc.", "r²SCAN+rVV10 can give a metal moments that are too large, or that the real one lacks, and can choose the wrong order."], "caution": "The crystal's structure or ground state is in some doubt; see the notes after the results.", "structure": {"cell": {"a": 3.257, "c": 5.747}, "sites": [["V", "1a", 0, 0, 0], ["S", "2d", "1/3", "2/3", 0.2472]], "relaxed_in": "r²SCAN+rVV10", "starting_structure": "a calculated one from the Materials Project"}, "values": {"electron_phonon_coupling_lambda": null, "superconducting_temperature_K": null}, "ground_state": {"method": "r²SCAN+rVV10", "program": "dft", "energy_above_hull_meV_per_atom": 27, "magnetic_order": "ferromagnetic", "kind_of_order_is_decided_in_this_method": false}, "notes_on_the_results": {"notes": ["No value is given. The ground state has moments, which a run in PBEsol didn't keep, and this calculation is of the crystal without them.", "In r²SCAN it has an imaginary harmonic phonon, of 5.9i meV at q = (0.17, 0.17, 0) in the reciprocal axes of the cell that is given. The crystal may distort, or be held by its atoms' own motion, or the functional may be wrong. In that phonon, V has 93% of the atoms' mean square displacement. That displacement is 97% in the plane of a and b. Of the mean square motion between V and its nearest neighbours (S), 26% is along the bonds and the rest across them. The run stops at the first phonon past about 2.5i meV, so any that it hadn't reached may be more strongly imaginary.", "The remaining notes are on the crystal's structure and ground state.", "Another structure of this formula, one from the Materials Project in space group P6_3/mmc, lies 13 meV per atom below the crystal.", "The magnetic order is undecided, since the lowest states are too close to rank with confidence.", "The V ions lie on a symmetry axis and, by a rough count from the net moment, may have their d level partly filled, and no run started from a Jahn–Teller distortion that alternates from ion to ion. So r²SCAN+rVV10 could have missed a gap that needs such a distortion, or an order of the orbitals or charges.", "The ground state's bands, in r²SCAN+rVV10, touch or overlap only slightly, and that functional can close a real gap."]}, "run_times": {"this_property": ["r²SCAN single point (3 atoms, 196 k-points): 4 s on 4 vCPUs (AMD EPYC).", "r²SCAN relaxation (3 atoms, 972 k-points, 8 steps): 13 s on 4 vCPUs (AMD EPYC).", "r²SCAN relaxation (3 atoms, 4,356 k-points, 2 steps): 6 s on 16 vCPUs (AMD EPYC).", "r²SCAN DFPT electron–phonon coupling with its ground state, Boltzmann resistivity and Eliashberg equations, stopped early after an imaginary phonon (3 atoms, 972 k-points, 36-point q-mesh): 7.6 min on 16 vCPUs (AMD EPYC).", "Together these used 2.1 vCPU-hours."]}}